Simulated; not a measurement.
{"formula": "CaAgSn2", "space_group": "I4/mmm", "property": "optical response and colour of a metal", "method": {"name": "r²SCAN", "program": "dft", "known_error": "In our tests on 21 metals, its reflectance near 633 nm missed the measured one by 4 percentage points in the median, but by 19 to 28 in copper, TiN and AuAl₂, and in an earlier test by 38 in VN."}, "notes": ["The spectrum is that of independent particles, without local fields or spin–orbit coupling. The free electrons' damping isn't calculated, but taken as 0.1 eV. The transitions between bands are smeared by 0.1 eV, and their lifetimes, which would smooth peaks and dips, are left out.", "A reflectance is a flat surface's at normal incidence, and the colour is that of its mirror reflection in daylight. They and ε are means over polarisations. The film is free-standing and has that mean ε, and the sunlight is AM1.5G. The sphere is far smaller than the wavelength, and a value for a range is a mean over photon energy.", "r²SCAN puts the filled d bands of Ag too high, so any transitions from them begin too low, in a true metal by some tenths of an eV.", "The lowest plasmon is taken as the first energy at which ε₁ rises through zero with an ε₂ under 2, or under 5 if that zero is sharp. The strongest peak of energy loss can lie far higher. Over 8 eV ε₁ often grazes zero, so the plasmon can be many eV wide, and another zero could have counted. Its energy hasn't been tested against measurement.", "The remaining notes are on the crystal's structure and ground state.", "r²SCAN puts grey tin, the reference for Sn, about 0.1 eV per atom too far below white tin, the metal (against the real difference in Mehl et al., arXiv:2010.07168). So a metal's formation energy can be about 0.1 eV too high for each Sn atom, as our fit to measured intermetallics also finds, with a wide scatter. That changes its energy above the hull only where elemental Sn is a competing phase."], "structure": {"cell": {"a": 4.789, "c": 16.856}, "sites": [["Ca", "4e", 0, 0, 0.1298], ["Ag", "4d", 0, 0.5, 0.25], ["Sn", "4c", 0, 0.5, 0], ["Sn", "4e", 0, 0, 0.3523]], "relaxed_in": "r²SCAN", "starting_structure": "a calculated one from the Alexandria database"}, "values": {"unscreened_plasma_energy_of_free_electrons_eV": 4.17, "polarisation_of_plasmon_and_onset": "none, as they are those of the mean ε", "lowest_plasmon_eV": 12.35, "interband_onset_eV": null, "reflectance_percent": {"450 nm": 74, "550 nm": 73, "633 nm": 76, "650 nm": 76}, "permittivity_at_633_nm": {"ε1": -21, "ε2": 20}, "interband_ε2": {"0.5 eV": 96, "0.75 eV": 120, "1 eV": 83, "1.25 eV": 58, "1.5 eV": 37, "2 eV": 19, "3 eV": 7.7, "5 eV": 4.1}, "plasmonic_quality_−ε1/ε2_at_633_nm": 1.0, "colour_CIELAB": {"L*": 89, "a*": 1, "b*": 0, "C*": 1}, "sunlight_absorbed_by_an_opaque_piece_percent": 24, "daylight_through_a_10_nm_film_percent": 20, "width_of_hyperbolic_range_eV": 0.0, "absorption_of_a_small_sphere_in_water_um2_per_um3": {"400 to 700 nm": 13, "700 to 1350 nm": 2.4}, "mean_interband_ε2_from_800_to_2500_nm": 79}, "ground_state": {"method": "r²SCAN", "program": "dft", "energy_above_hull_meV_per_atom": 77, "magnetic_order": "none"}, "notes_on_the_results": {"notes": ["The free electrons' plasma energy is 4.17 eV (4.1 across c and 4.2 along c). The mean ε₁ first rises through zero at 0.46 eV, but with an ε₂ of 112 that is too damped to count as a plasmon. The lowest zero that is sharp, or has little loss, is the plasmon at 12.35 eV.", "Up to 8 eV, the mean ε₂ of the transitions between bands has a local peak of 121 at 0.7 eV. It is already over 1 at 0.3 eV, the lowest energy that is looked at, so no onset is given. A clear window, in which it stays under 1 just above the plasmon, is looked for only where the plasmon lies under 5 eV.", "At 633 nm, depending on the polarisation, it reflects 73% across c and 81% along c, a contrast of 7 points by the unrounded values.", "The absorption of a small sphere of it in water has no strong, clear peak between 0.5 and 5 eV, but rises to 125 μm² per μm³ by 5 eV. The sphere's plasmon needs ε₁ near −3.5 and a small ε₂.", "From 0.41 eV to 0.50 eV, ε₁ is negative for one polarisation and positive for another, and that is the widest of several such stretches. But to count as hyperbolic it has to be larger in size than ε₂ in both, and no such range is 0.05 eV wide. Within that stretch it comes nearest at 0.44 eV, where ε is −13 + 121i across c and 13 + 100i along c."]}, "run_times": {"this_property": ["r²SCAN single point with independent-particle optics (8 atoms, 392 k-points, 196-point k-mesh for the optics, 123 bands, k·p interpolation between the k-points): 74 s on 4 vCPUs (AMD EPYC)."]}}